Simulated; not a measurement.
{"formula": "BaCaLa2Rh", "space_group": "P4/mmm", "property": "electric field gradients and quadrupole couplings", "method": {"name": "r²SCAN", "program": "dft", "known_error": "In our tests on 74 crystals, 83 quadrupole couplings of various elements lay typically 10% from the measured ones, and within 25% four times in five, though small ones can be far off."}, "notes": ["The gradients are for atoms at rest. Vzz is the tensor's principal value of largest size. A coupling is the size of eQVzz/h, for the isotope's tabulated quadrupole moment Q (Stone, IAEA, INDC(NDS)-0833, 2021)."], "caution": "Some of these results are doubtful; see the notes after them.", "values": {"sites": {"Ba": {"Vzz_1e21_V_per_m2": 1.38, "asymmetry": 0.0, "isotope": "137Ba", "quadrupole_coupling_size_MHz": 7.9, "highest_NQR_line_MHz": 3.95}, "Ca": {"Vzz_1e21_V_per_m2": -6.31, "asymmetry": 0.0, "isotope": "43Ca", "quadrupole_coupling_size_MHz": 6.23, "highest_NQR_line_MHz": 1.33}, "La": {"Vzz_1e21_V_per_m2": -5.92, "asymmetry": 0.67, "Vzz_axis": "at right angles to c (towards a neighbouring Rh)", "isotope": "139La", "quadrupole_coupling_size_MHz": 29.5, "highest_NQR_line_MHz": 6.01}, "Rh": {"Vzz_1e21_V_per_m2": -17.6, "asymmetry": 0.0}}}, "structure": {"cell": {"a": 5.636, "c": 6.078}, "sites": [["Ba", "1a", 0, 0, 0], ["Ca", "1c", 0.5, 0.5, 0], ["La", "2e", 0, 0.5, 0.5], ["Rh", "1d", 0.5, 0.5, 0.5]], "relaxed_in": "r²SCAN", "starting_structure": "a calculated one from the Alexandria database"}, "ground_state": {"method": "r²SCAN", "program": "dft", "energy_above_hull_meV_per_atom": 61, "magnetic_order": "none"}, "notes_on_the_results": {"notes": ["At Ba, Ca and Rh, a coarser mesh of k-points may change the gradient by up to a quarter, or by 0.04 × 10²¹ V/m² where it is small."]}, "run_times": {"this_property": ["r²SCAN single point with electric field gradients, 2 runs (5 atoms): 25 s (972 k-points) and 39 s (2,048 k-points) on 4 vCPUs (AMD EPYC)."]}}